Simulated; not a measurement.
{"formula": "Cs2Au2P2S6", "space_group": "C2/m", "property": "relaxed structure and formation energy", "method": {"name": "r²SCAN+rVV10", "program": "dft"}, "notes": ["A learned potential took the relaxation's first steps, and DFT finished it. No distortion of lower symmetry was looked for, except any that an order of spins or orbitals brings, so the crystal may be unstable against one.", "The values with spin–orbit coupling rest on a further run, with no atom moved. All the others leave it out.", "The hull is built from a list of measured and predicted phases of these elements, in the same method. Most of those were relaxed by a learned potential and then loosely by DFT, which in a few left the potential's cell as it was.", "In our tests the cohesive energies of 22 transition metals missed by 0.4 eV per atom on average, and a compound carries its elements' errors in proportion.", "A label such as S1 counts that element's sites, in the structure's order.", "The formation energy is relative to bcc Cs, fcc Au, black P (measured enthalpies usually start from red P or else from white P, which lies higher) and orthorhombic S₈.", "Our list of phases has no other structure of this formula, so none was compared.", "The gap in r²SCAN+rVV10 is typically 20 to 30% too narrow, by our tests."], "structure": {"cell": {"a": 12.505, "b": 7.084, "c": 7.908, "beta": 112.01}, "sites": [["Cs", "4i", 0.2063, 0, 0.732], ["Au", "4g", 0, 0.2545, 0], ["P", "4i", 0.4708, 0, 0.3462], ["S", "4i", 0.3007, 0, 0.2289], ["S", "8j", 0.0528, 0.2568, 0.3112]], "relaxed_in": "r²SCAN+rVV10", "before_relaxation": {"source": "a calculated one, made by putting other elements into a structure from the Materials Project or the Crystallography Open Database and relaxing it with the learned potential PET-OMat", "space_group": "C2/m", "cell": {"a": 13.158, "b": 7.56, "c": 8.105, "beta": 112.48}, "sites": [["Cs", "4i", 0.2048, 0, 0.7274], ["Au", "4g", 0, 0.2843, 0], ["P", "4i", 0.4691, 0, 0.3471], ["S", "4i", 0.3061, 0, 0.2396], ["S", "8j", 0.0454, 0.2719, 0.3049]]}}, "values": {"formation_energy_eV_per_atom": -0.73, "energy_above_hull_meV_per_atom": 0, "cohesive_energy_eV_per_atom": 3.62, "band_gap_eV": 2.04, "gap_is_direct": true, "least_direct_gap_eV": 2.04, "density_g_per_cm3": 4.67, "volume_Å3_per_atom": 27.06, "magnetic_order": "none", "formation_energy_with_spin_orbit_eV_per_atom": -0.722, "band_gap_with_spin_orbit_eV": 1.99, "least_direct_gap_with_spin_orbit_eV": 1.99, "dimensions_of_bonding": 3, "is_polar": false, "nearest_neighbours_Å": {"P–S": 1.98, "Au–S": 2.3, "Cs–S": 3.56}, "neighbours": {"Cs": "9 S at 3.56 to 3.65 Å", "Au": "2 S at 2.30 Å (179° apart)", "P": "3 S (1 at 1.98 and 2 at 2.08 Å) and 1 P at 2.26 Å", "S1": "1 P at 1.98 Å and 3 Cs (2 at 3.56 and 1 at 3.65 Å)", "S2": "1 P at 2.08 Å, 1 Au at 2.30 Å (P–S–Au 101°) and 3 Cs (1 at 3.60, 1 at 3.62 and 1 at 3.64 Å)"}, "shortest_distances_of_other_pairs_Å": {"Au–Au": 3.48, "Cs–Au": 3.89}, "lowest_mixture_of_other_formulas": [{"formula": "Cs2P2S6", "space_group": "Immm", "share_of_atoms": 0.833, "formation_energy_eV_per_atom": -0.851, "structure_is_from": "the Materials Project"}, {"formula": "Au", "share_of_atoms": 0.167}], "energy_above_that_mixture_meV_per_atom": -21}, "notes_on_the_results": {"notes": ["No moments survive from a start with parallel spins.", "The band gap is direct, at the zone-boundary point k = (0, 0, 0.5). Here k is in the reciprocal axes of the conventional cell."], "on_the_method": {"known_error": "On compounds with a large volume per atom in our tests, it missed measured formation enthalpies by 0.06 eV per atom and volumes by 1.7% on average. Its competing phases and elements may have used any of our builds. Put on one zero, their energies agreed within 0.13 meV per atom in nine of ten, but about one magnetic run in fifty ended in another state."}}, "run_times": {"relaxation_and_ground_state": ["r²SCAN+rVV10 single point, 2 runs (12 atoms): 9 s (3×3×3 k-mesh) and 14 s (30 k-points, spin-polarised) on 4 vCPUs (Intel Xeon).", "r²SCAN+rVV10 single point (12 atoms, 135 k-points): 7 s on 16 vCPUs (AMD EPYC).", "r²SCAN+rVV10 relaxation (12 atoms, 30 k-points, 8 steps): 8 s on 16 vCPUs (AMD EPYC).", "r²SCAN+rVV10 single point with band energies (12 atoms, 30 k-points, bands at 75 k-points): 10 s on 16 vCPUs (AMD EPYC).", "r²SCAN+rVV10 single point with band energies (12 atoms, 30 k-points, bands at 18 k-points): 13 s on 4 vCPUs (Intel Xeon).", "r²SCAN+rVV10+SOC single point with band energies (12 atoms, 3×3×3 k-mesh, bands at 10 k-points): 11 s on 16 vCPUs (Intel Xeon).", "Together these used 12 vCPU-minutes."]}}